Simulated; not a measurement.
{"formula": "Sr3Cu2Fe2O5Se2", "space_group": "I4/mmm", "property": "shifts of the vibrations at Γ with pressure", "method": {"name": "harmonic modes at Γ, from force constants by displacements in r²SCAN, in cells with 2% less and more volume, with the shape and atoms relaxed, in the same magnetic order", "program": "The DFT code, with our own scripts for the modes and their slopes", "known_error": "We haven't tested a magnet's slopes against measurement, but in 14 insulators without moments, half of 62 measured slopes, all under 10 cm⁻¹ per GPa, were met within 0.4."}, "notes": ["A Grüneisen parameter is −d ln ν/d ln V, and a slope is that times the frequency over the bulk modulus, both at zero pressure and 0 K.", "In our tests, two codes' Grüneisen parameters differed by up to 0.15 for lines above 170 cm⁻¹, and mostly by up to 0.4 for those from 90 to 150, and none under 90 was compared. For a line near 90 cm⁻¹ that pressure softens fast, they were −5.9 and −4.4.", "Polar modes are taken at their transverse frequencies.", "The magnetic order lowers the symmetry, and so splits some lines. Their means are given.", "The remaining notes are on the crystal's structure and ground state.", "r²SCAN can choose the wrong magnetic order, or give one to a crystal that really has none."], "caution": "Some of these results are doubtful; see the notes after them.", "values": {"highest_mode_slope_cm-1_per_GPa": 6.1, "highest_mode_gruneisen_parameter": 0.78, "least_gruneisen_parameter_of_modes_from_50_cm-1": 0.48, "modes": [{"frequency_cm-1": 52, "symmetry": "Eg", "allowed_in": "Raman", "gruneisen_parameter": 2.0, "slope_cm-1_per_GPa": 1.1, "kinetic_energy_and_motion": "Cu 44%, Se 32%, Sr 18%"}, {"frequency_cm-1": 60, "symmetry": "Eu", "allowed_in": "infrared", "gruneisen_parameter": 3.1, "slope_cm-1_per_GPa": 2.0, "kinetic_energy_and_motion": "Cu 45%, Sr 34%"}, {"frequency_cm-1": 75, "symmetry": "A2u", "allowed_in": "infrared", "gruneisen_parameter": 2.8, "slope_cm-1_per_GPa": 2.2, "kinetic_energy_and_motion": "Sr 34%, Se 29%, Cu 26%"}, {"frequency_cm-1": 90, "symmetry": "Eu", "allowed_in": "infrared", "gruneisen_parameter": 3.1, "slope_cm-1_per_GPa": 2.9, "kinetic_energy_and_motion": "Sr 69%, Cu 21%"}, {"frequency_cm-1": 92, "symmetry": "Eg", "allowed_in": "Raman", "gruneisen_parameter": 2.5, "slope_cm-1_per_GPa": 2.4, "kinetic_energy_and_motion": "Sr 44%, Cu 29%, Fe 15%"}, {"frequency_cm-1": 102, "symmetry": "B1g", "allowed_in": "Raman", "gruneisen_parameter": 3.3, "slope_cm-1_per_GPa": 3.6, "kinetic_energy_and_motion": "Cu 100%"}, {"frequency_cm-1": 130, "symmetry": "A1g", "allowed_in": "Raman", "gruneisen_parameter": 1.3, "slope_cm-1_per_GPa": 1.7, "kinetic_energy_and_motion": "Sr 70%, Se 17%"}, {"frequency_cm-1": 130, "symmetry": "A2u", "allowed_in": "infrared", "gruneisen_parameter": 2.5, "slope_cm-1_per_GPa": 3.4, "kinetic_energy_and_motion": "Sr 38%, Cu 26%, Fe 18%"}, {"frequency_cm-1": 133, "symmetry": "Eu", "allowed_in": "infrared", "gruneisen_parameter": 3.1, "slope_cm-1_per_GPa": 4.3, "kinetic_energy_and_motion": "Se 62%, Cu 17%"}, {"frequency_cm-1": 165, "symmetry": "Eg", "allowed_in": "Raman", "gruneisen_parameter": 2.2, "slope_cm-1_per_GPa": 3.8, "kinetic_energy_and_motion": "Se 48%, Fe 24%, Cu 23%"}, {"frequency_cm-1": 167, "symmetry": "Eu", "allowed_in": "infrared", "gruneisen_parameter": 1.8, "slope_cm-1_per_GPa": 3.1, "kinetic_energy_and_motion": "Sr 51%, Fe 25%, O 18%"}, {"frequency_cm-1": 167, "symmetry": "A2u", "allowed_in": "infrared", "gruneisen_parameter": 1.7, "slope_cm-1_per_GPa": 3.0, "kinetic_energy_and_motion": "Se 41%, Cu 30%, Sr 15%"}, {"frequency_cm-1": 182, "symmetry": "Eg", "allowed_in": "Raman", "gruneisen_parameter": 1.84, "slope_cm-1_per_GPa": 3.5, "kinetic_energy_and_motion": "Fe 39%, Sr 33%, Se 19%"}, {"frequency_cm-1": 182, "symmetry": "A2u", "allowed_in": "infrared", "gruneisen_parameter": 1.24, "slope_cm-1_per_GPa": 2.4, "kinetic_energy_and_motion": "Sr 75%, Fe 19%"}, {"frequency_cm-1": 187, "symmetry": "A1g", "allowed_in": "Raman", "gruneisen_parameter": 1.48, "slope_cm-1_per_GPa": 2.9, "kinetic_energy_and_motion": "Se 83%"}, {"frequency_cm-1": 233, "symmetry": "B2u", "allowed_in": "neither Raman nor infrared", "gruneisen_parameter": 1.28, "slope_cm-1_per_GPa": 3.1, "kinetic_energy_and_motion": "O 100%"}, {"frequency_cm-1": 242, "symmetry": "Eu", "allowed_in": "infrared", "gruneisen_parameter": 0.76, "slope_cm-1_per_GPa": 1.9, "kinetic_energy_and_motion": "O 71%, Fe 27%"}, {"frequency_cm-1": 245, "symmetry": "B1g", "allowed_in": "Raman", "gruneisen_parameter": 1.23, "slope_cm-1_per_GPa": 3.2, "kinetic_energy_and_motion": "O 100%"}, {"frequency_cm-1": 266, "symmetry": "A1g", "allowed_in": "Raman", "gruneisen_parameter": 1.06, "slope_cm-1_per_GPa": 3.0, "kinetic_energy_and_motion": "Fe 66%, O 20%"}, {"frequency_cm-1": 275, "symmetry": "Eg", "allowed_in": "Raman", "gruneisen_parameter": 2.2, "slope_cm-1_per_GPa": 6.4, "kinetic_energy_and_motion": "O 79%, Fe 17%; stretches Fe–O"}, {"frequency_cm-1": 276, "symmetry": "Eu", "allowed_in": "infrared", "gruneisen_parameter": 1.91, "slope_cm-1_per_GPa": 5.5, "kinetic_energy_and_motion": "O 85%"}, {"frequency_cm-1": 359, "symmetry": "A2u", "allowed_in": "infrared", "gruneisen_parameter": 0.48, "slope_cm-1_per_GPa": 1.8, "kinetic_energy_and_motion": "O 76%, Fe 20%"}, {"frequency_cm-1": 457, "symmetry": "A1g", "allowed_in": "Raman", "gruneisen_parameter": 0.51, "slope_cm-1_per_GPa": 2.4, "kinetic_energy_and_motion": "O 68%, Fe 29%"}, {"frequency_cm-1": 504, "symmetry": "Eg", "allowed_in": "Raman", "gruneisen_parameter": 1.56, "slope_cm-1_per_GPa": 8.3, "kinetic_energy_and_motion": "O 98%; stretches Fe–O"}, {"frequency_cm-1": 509, "symmetry": "Eu", "allowed_in": "infrared", "gruneisen_parameter": 1.52, "slope_cm-1_per_GPa": 8.2, "kinetic_energy_and_motion": "O 98%; stretches Fe–O"}, {"frequency_cm-1": 737, "symmetry": "A2u", "allowed_in": "infrared", "gruneisen_parameter": 0.78, "slope_cm-1_per_GPa": 6.1, "kinetic_energy_and_motion": "O 93%; stretches Fe–O"}], "bulk_modulus_GPa": 95, "percent_change_of_axes_for_1_percent_of_volume": {"a": 0.22, "c": 0.57}}, "structure": {"cell": {"a": 3.943, "c": 27.14}, "sites": [["Sr", "2a", 0, 0, 0], ["Sr", "4e", 0, 0, 0.1367], ["Cu", "4d", 0, 0.5, 0.25], ["Fe", "4e", 0, 0, 0.4311], ["O", "2b", 0, 0, 0.5], ["O", "8g", 0, 0.5, 0.0783], ["Se", "4e", 0, 0, 0.3064]], "relaxed_in": "r²SCAN", "starting_structure": "a calculated one from the Materials Project"}, "ground_state": {"method": "r²SCAN", "program": "dft", "energy_above_hull_meV_per_atom": 0, "magnetic_order": "antiferromagnetic"}, "notes_on_the_results": {"notes": ["Those differ slightly, which adds to the error of any difference between the runs, and can by itself fail a check.", "A separate calculation of its harmonic spectrum, by frozen waves, found no imaginary mode at its own wavevectors.", "The remaining notes are on the crystal's structure and ground state.", "Without a U, the gap in r²SCAN of a compound with moments on an open d shell can be several times too narrow."]}, "run_times": {"this_property": ["r²SCAN relaxation in a fixed cell, 6 runs (28 atoms, 100 k-points, spin-polarised): from 38 s (1 step) to 74 s (4 steps) on 16 vCPUs, summing to 5.4 min.", "r²SCAN finite-difference Γ-point phonons with their ground state (28 atoms, 100 k-points, spin-polarised): 22 min on 16 vCPUs (AMD EPYC).", "r²SCAN finite-difference Γ-point phonons with their ground state, 2 runs (28 atoms, 432 k-points, spin-polarised): 4.6 to 5.7 h each on 16 vCPUs (AMD EPYC).", "r²SCAN finite-difference Γ-point phonons with their ground state (28 atoms, 432 k-points, spin-polarised): 92 min on 32 vCPUs (AMD EPYC).", "Together these used 222 vCPU-hours."]}}